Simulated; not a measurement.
{"formula": "CaEuTe2", "space_group": "R-3m", "property": "orbital make-up of the electronic states", "method": {"name": "r²SCAN+rVV10, with Löwdin's projections of the states", "program": "our DFT code", "known_error": "In our tests on 61 crystals, our DFT code and VASP agreed within 0.05 eV on a centre and 1 point on a share nine times in ten, but another choice of orbitals often changes a share by 10 to 60% of itself, and typically moves a centre by 0.1 eV, or by 0.3 for an early metal's d and 0.7 for a metal's p."}, "notes": ["Our DFT code projects the states on free atoms' orbitals, made orthogonal by Löwdin's method, and our own script averages over energy, so counts and shares are approximate.", "A shell's centre is the mean energy of the middle 80% of its filled states, over all its element's atoms, and its marks are the means around their 10% and 90% points. Its count includes its share of the bonds, so a formally empty shell has one too.", "Energies are from the Fermi level, and states are counted down to −12 eV, or −17 for Eu 5d, Te 5s and Te 5p. A shell may have gaps between its marks, so its centre is a mean and needn't be a level. Weight in a distant band can pull a mark far out, and the centre too.", "Densities of states are of both spins, and are converged to about 5%, except beside narrow peaks and in dips. Those at the Fermi level are averaged over about 0.1 eV, so beside a steep edge they take in its tail.", "Most metals' empty p shells aren't projected on, so their neighbours' counts and shares take in part of that weight.", "The empty d shell of Ca is projected on for the shares, and not for the counts.", "The d shells of Ca and Eu are wide enough to take in part of the neighbours' states, so their weight in the filled states and at the Fermi level can be too high.", "These states are calculated without spin–orbit coupling, which would split Eu 4f and Te 5p.", "The remaining notes are on the crystal's structure and ground state.", "r²SCAN can make the volume of a compound of divalent Eu 5% too small."], "caution": "Some of these results are doubtful; see the notes after them.", "structure": {"cell": {"a": 4.55, "c": 22.297}, "sites": [["Ca", "3a", 0, 0, 0], ["Eu", "3b", 0, 0, 0.5], ["Te", "6c", 0, 0, 0.2526]], "relaxed_in": "r²SCAN+rVV10", "starting_structure": "a calculated one from the Alexandria database"}, "values": {"filled_shells": {"Eu 5d": {"electrons_per_atom": 1.4, "centre_eV": null, "lower_mark_eV": null, "upper_mark_eV": -2.4}, "Eu 4f": {"electrons_per_atom": 7.0, "centre_eV": -0.2, "lower_mark_eV": -0.2, "upper_mark_eV": -0.1}, "Te 5s": {"electrons_per_atom": 1.7, "centre_eV": -11.62, "lower_mark_eV": -11.9, "upper_mark_eV": -11.5}, "Te 5p": {"electrons_per_atom": 5.0, "centre_eV": -3.2, "lower_mark_eV": -4.3, "upper_mark_eV": -2.4}}, "states_at_the_fermi_level_per_eV_per_atom": 0.11, "mean_states_per_eV_per_atom_in_ranges_from_the_fermi_level": {"−1.5 to 0 eV": 1.17, "−0.3 to 0 eV": 5.83, "0 to 0.3 eV": 0.038, "0 to 1.5 eV": 0.22}, "shares_at_the_fermi_level_percent": {"Eu 4f": 94, "Te 5p": 3, "Eu 5d": 2, "Ca 3d": 1}, "states_at_the_fermi_level_per_eV_per_atom_of_its_element": {"Ca 3d": 0.006, "Eu 5d": 0.008, "Eu 4f": 0.4, "Te 5s": 0.0, "Te 5p": 0.006}}, "ground_state": {"method": "r²SCAN+rVV10", "program": "our DFT code", "energy_above_hull_meV_per_atom": 7, "magnetic_order": "ferromagnetic", "kind_of_order_is_decided_in_this_method": false}, "notes_on_the_results": {"notes": ["Part of Eu 5d lies far down, among the s bands, which pull its lower mark down to −11.6 eV, and can pull its centre too, which comes out at −4.48 eV, so neither is given as a value.", "Averaged over about 0.1 eV, the curve that gives the ranges' means has 0.545 at its own Fermi level, so the figures at the Fermi level depend much on how the states are smeared and sampled.", "Within 1.5 eV of the Fermi level the density of states, per eV and atom and averaged over about 0.1 eV, is highest (8.59) at −0.20 eV. It stays above half of that from −0.28 to −0.12 eV. Unaveraged, it is under 0.002, as in a gap or a very light band, from about −1.66 to −0.31 eV.", "The remaining notes are on the crystal's structure and ground state.", "The magnetic order is undecided, since the lowest states are too close to rank with confidence.", "r²SCAN puts europium's filled 4f states too high, which often closes a gap, and then makes its magnetic order unreliable. In that functional the crystal's electrons nearly fill whole bands, so the real one may well be a semiconductor.", "Spin–orbit coupling takes the ground state's density of states at the Fermi level from 0.11 to 1.06 per eV per atom. So large a change may come from a sharp peak, and is then unreliable.", "r²SCAN+rVV10 can choose the wrong magnetic order in a metal."]}, "run_times": {"this_property": ["Our DFT code, r²SCAN+rVV10 single point with density of states, 2 runs (4 atoms, 9×9×9 k-mesh, 17×17×17 k-mesh for the density of states, spin-polarised): 51 to 56 s each on 16 vCPUs (Intel Xeon).", "Of these, the runs added for the analysis of the shells (methods run: r²SCAN+rVV10) used 14 vCPU-minutes.", "Of these, the runs added for the analysis of the Fermi level (methods run: r²SCAN+rVV10) used 15 vCPU-minutes.", "A calculation may also rest on runs that weren't added for it."]}}